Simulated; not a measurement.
{"formula": "Ca2NiCoO6", "space_group": "I4/m", "property": "magnetic moments under pressure", "method": {"name": "r²SCAN+U (U = 2.4 eV on Ni and 2.3 eV on Co), from cells of slightly less and more volume with the shape and atoms relaxed, at 0 K", "program": "dft", "known_error": "In our tests of r²SCAN on three strongly magnetic metals, the net moment's fall with pressure was within 12% of the measured one in two of them, but three times too small in YFe₂, and in 29 crystals whose d ln m/d ln V was 1 or more, another meta-GGA found no magnetic order in half, and typically differed by a factor of two in the rest."}, "notes": ["The remaining notes are on the crystal's structure and ground state.", "r²SCAN+U can choose the wrong magnetic order, or give one to a crystal that really has none."], "caution": "Some of these results are doubtful; see the notes after them.", "structure": {"cell": {"a": 5.24, "c": 7.568}, "sites": [["Ca", "4d", 0, 0.5, 0.25], ["Ni", "2a", 0, 0, 0], ["Co", "2b", 0, 0, 0.5], ["O", "4e", 0, 0, 0.2584], ["O", "8h", 0.1883, 0.3072, 0]], "relaxed_in": "r²SCAN+U (U = 2.4 eV on Ni and 2.3 eV on Co)", "starting_structure": "a calculated one from the Alexandria database"}, "values": {"log_moment_slope_with_log_volume": 1.74, "hydrostatic_bulk_modulus_GPa": 147}, "ground_state": {"method": "r²SCAN+U", "program": "dft", "energy_above_hull_meV_per_atom": 114, "magnetic_order": "ferromagnetic"}, "notes_on_the_results": {"notes": ["With 2% less and more volume (steps of 0.02 in ln V), and the shape and atoms relaxed, in the same magnetic order, the pressure changes by +3.10 and −2.79 GPa, which is a bulk modulus of 147 GPa. Each 1% of volume changes a by 0.40% and c by 0.21%.", "The integral of the spin density's size, which is 0.47 μB per atom, changes by −3.46% when squeezed and by +3.51% when stretched, so d ln m/d ln V is 1.74. The net moment doesn't change.", "Its elastic constants didn't settle whether the structure is mechanically stable, and these results are for it with its symmetry kept.", "The remaining notes are on the crystal's structure and ground state.", "The Ni and Co ions lie on a symmetry axis and, by a rough count from the net moment, may have their d level partly filled, and no run started from a Jahn–Teller distortion that alternates from ion to ion. So r²SCAN+U could have missed a gap that needs such a distortion, or an order of the orbitals or charges.", "The crystal comes out as a metal with its U, which suits insulators: a U favours moments, and an order of charges or orbitals that would open a gap can be missed."]}, "run_times": {"this_property": ["r²SCAN+U relaxation in a fixed cell, 5 runs (10 atoms, 10×10×10 k-mesh, spin-polarised): from 11 s (2 steps) to 22 s (4 steps) on 16 vCPUs (AMD EPYC), summing to 87 s."]}}